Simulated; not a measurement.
{"formula": "BiPtSe", "space_group": "P3m1", "property": "orbital make-up of the electronic states", "method": {"name": "r²SCAN, with Löwdin's projections of the states", "program": "our DFT code", "known_error": "In our tests on 61 crystals, our DFT code and VASP agreed within 0.05 eV on a centre and 1 point on a share nine times in ten, but another choice of orbitals often changes a share by 10 to 60% of itself, and typically moves a centre by 0.1 eV, or by 0.3 for an early metal's d and 0.7 for a metal's p."}, "notes": ["Our DFT code projects the states on free atoms' orbitals, made orthogonal by Löwdin's method, and our own script averages over energy, so counts and shares are approximate.", "A shell's centre is the mean energy of the middle 80% of its filled states, over all its element's atoms, and its marks are the means around their 10% and 90% points. Its count includes its share of the bonds, so a formally empty shell has one too.", "Energies are from the Fermi level, and states are counted down to −12 eV, or −17 for Bi 6s, Bi 6p and Se 4p. A shell may have gaps between its marks, so its centre is a mean and needn't be a level. Weight in a distant band can pull a mark far out, and the centre too.", "Densities of states are of both spins, and are converged to about 5%, except beside narrow peaks and in dips. Those at the Fermi level are averaged over about 0.1 eV, so beside a steep edge they take in its tail.", "The rest of the states lies in shells that aren't named, such as most elements' outer s, or in no orbital, as between the atoms. Most metals' empty p shells aren't projected on, so their neighbours' counts and shares take in part of that weight.", "These states are calculated without spin–orbit coupling, which would split Bi 6p, Pt 5d and Se 4p."], "values": {"filled_shells": {"Bi 6s": {"electrons_per_atom": 1.9, "centre_eV": -10.69, "lower_mark_eV": -11.6, "upper_mark_eV": -5.5}, "Bi 6p": {"electrons_per_atom": 2.8, "centre_eV": -2.92, "lower_mark_eV": -6.3, "upper_mark_eV": -0.5}, "Pt 5d": {"electrons_per_atom": 8.9, "centre_eV": -3.16, "lower_mark_eV": -5.0, "upper_mark_eV": -1.3}, "Se 4p": {"electrons_per_atom": 4.4, "centre_eV": -3.41, "lower_mark_eV": -5.6, "upper_mark_eV": -0.5}}, "states_at_the_fermi_level_per_eV_per_atom": 0.49, "mean_states_per_eV_per_atom_in_ranges_from_the_fermi_level": {"−1.5 to 0 eV": 0.74, "−0.3 to 0 eV": 0.59, "0 to 0.3 eV": 0.38, "0 to 1.5 eV": 0.23}, "shares_at_the_fermi_level_percent": {"Se 4p": 47, "Bi 6p": 26, "Pt 5d": 19, "Bi 6s": 2, "the rest": 5}, "states_at_the_fermi_level_per_eV_per_atom_of_its_element": {"Bi 6s": 0.032, "Bi 6p": 0.39, "Pt 5d": 0.28, "Se 4p": 0.69}}, "structure": {"cell": {"a": 4.001, "c": 5.097}, "sites": [["Bi", "1a", 0, 0, 0], ["Pt", "1b", "1/3", "2/3", 0.2895], ["Se", "1c", "2/3", "1/3", 0.5202]], "relaxed_in": "r²SCAN", "starting_structure": "a calculated one from the Alexandria database"}, "ground_state": {"method": "r²SCAN", "program": "our DFT code", "energy_above_hull_meV_per_atom": 57, "magnetic_order": "none"}, "notes_on_the_results": {"notes": ["Within 1.5 eV of the Fermi level the density of states, per eV and atom and averaged over about 0.1 eV, is highest (0.87) at the lower end of that range. Within 1.5 eV of the Fermi level it is lowest (0.12) at +1.10 eV.", "The remaining notes are on the crystal's structure and ground state.", "The crystal lies 57 meV per atom above another structure of this formula, one from the Materials Project in space group P2_13."]}, "run_times": {"this_property": ["Our DFT code, r²SCAN single point with density of states (3 atoms, 700 k-points, 4,693-point k-mesh for the density of states): 28 s on 4 vCPUs (Intel Xeon)."]}}